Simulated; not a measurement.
{"formula": "K2Mg2Si2O7", "space_group": "P-31m", "property": "surface energy and band edges", "of": {"face": "(1 0 -1 1)", "termination": "O, with KO at 1.11 Å beneath it as cut"}, "method": {"name": "r²SCAN on a slab", "program": "dft"}, "notes": ["The cut isn't flat, but goes round some atoms.", "The cut breaks 14.9 K–O (2.74 to 2.93 Å) and 14.9 Mg–O (2.12 Å) bonds per nm², for the two new faces together.", "The slab is bare and stoichiometric. A learned potential (PET-OMat) chose its cut and starting positions, from which r²SCAN relaxed it, with its middle held.", "The remaining notes are on the crystal's structure and ground state.", "The gap in r²SCAN is typically 20 to 30% too narrow, by our tests."], "caution": "Some of these results are doubtful; see the notes after them.", "structure": {"cell": {"a": 5.08, "c": 6.591}, "sites": [["K", "2c", "1/3", "2/3", 0], ["Mg", "2d", "1/3", "2/3", 0.5], ["Si", "2e", 0, 0, 0.2574], ["O", "1a", 0, 0, 0], ["O", "6k", 0.3106, 0, 0.319]], "relaxed_in": "r²SCAN", "starting_structure": "a calculated one from the Materials Project", "slab": {"atoms": 65, "thickness_A": 18.3, "surface_cell": {"a": 5.08, "b": 8.32, "gamma": 72.2}}}, "values": {"surface_energy_J_per_m2": null, "ionisation_energy_eV": null, "electron_affinity_eV": null}, "ground_state": {"method": "r²SCAN", "program": "dft", "energy_above_hull_meV_per_atom": 12, "magnetic_order": "none"}, "notes_on_the_results": {"notes": ["More than 3.5 Å below the face, neighbouring atoms move 0.5 Å against each other as the slab relaxes, so it may no longer be a piece of this crystal. So its figures are unreliable, and none is given as a value."], "on_the_method": {"known_error": "None applies, since it gives no value."}}, "run_times": {"this_property": ["The learned potential PET-OMat, first guess at the structure, which DFT may not use (13 atoms): 23 s on 4 vCPUs (AMD EPYC).", "The learned potential PET-OMat, screening and relaxations of candidate slabs, 3 runs (at most 128 atoms): from 2.1 min (1 face) to 11 min (13 faces) on 16 vCPUs (AMD EPYC), summing to 16 min.", "r²SCAN relaxation in a fixed cell, 2 runs (39 atoms, cell with vacuum, 5 steps): 36 s (12 k-points) and 53 s (8 k-points) on 4 vCPUs (Intel Xeon).", "r²SCAN relaxation in a fixed cell, 4 runs (cell with vacuum): from 23 s (65 atoms, 12 k-points, 5 steps) to 32 s (78 atoms, 8 k-points, 5 steps) on 16 vCPUs, summing to 1.8 min.", "r²SCAN single point, 6 runs: from 5 s (13 atoms, 84 k-points) to 2.1 min (39 atoms, 16 k-points, cell with vacuum) on 4 vCPUs, summing to 3.8 min.", "r²SCAN single point, 5 runs (cell with vacuum): from 12 s (52 atoms, 6 k-points) to 21 s (78 atoms, 12 k-points) on 16 vCPUs (AMD EPYC), summing to 86 s.", "r²SCAN single point with band energies, 3 runs (bands at 29 k-points, cell with vacuum): from 35 s (65 atoms, 16 k-points) to 51 s (78 atoms, 12 k-points) on 16 vCPUs (AMD EPYC), summing to 2.2 min.", "r²SCAN single point with band energies, 2 runs (13 atoms, bands at 1 k-point): 6 s (48 k-points) and 7 s (4×4×4 k-mesh) on 4 vCPUs (AMD EPYC).", "HSE06 single point with band energies (13 atoms, 48 k-points, bands at 3 k-points): 9 s on 16 vCPUs (AMD EPYC).", "HSE06 single point, 2 runs (6 k-points, cell with vacuum): 22 s (39 atoms) and 43 s (52 atoms) on 16 vCPUs.", "Together these used 6.3 vCPU-hours.", "These runs were for 3 cuts of its faces together."]}}